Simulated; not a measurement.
{"series": "Core levels after a step on α-cristobalite SiO₂(101) with 4.9 single silanols per nm²: first MCl₄ binds at O–H and loses Cl as HCl; and in this step NH₃ replaces the grafted group's Cl with NH₂, releasing HCl", "what_changes": "the central atom M", "about": "These values are gathered from the members' own records, and the series may have further members that aren't given here. A pair of members is compared in the methods that have both. The methods disagree on it if two put it in opposite orders, each by more than any stated margin, and it's otherwise too close to tell if one is within that margin. Signs are counted likewise. A percentage is null where the mean size is within the margin. Agreement between methods doesn't show that they're right.", "quantities": [{"quantity": "Cl 2p3/2 binding energy from the clean face's vacuum level, in eV", "methods_and_checks": ["Plane-wave PAW DFT in VASP 6.6.1, as the difference of total energies with and without a core hole, corrected on a surface for the hole's periodic images. Each functional takes the same structure, which r²SCAN+rVV10 in our DFT code relaxed, mostly from a learned potential's proposal. Each element's binding energies are tied to one measured line, so the functionals' agreement on their size shows little, and it's their changes between members that test them. The runs have a frozen core, and on our test molecules r²SCAN's 2p shifts of Al, Si, P and S were on average 6 to 7% larger than all-electron PySCF's, by up to 0.6 eV, and some metals' were off by as large a share or more. A small shift whose initial- and final-state parts nearly cancel can be off by a larger one. A member with unlike atoms of an element gives the sort that its note names. Unless the quantity names an element, that atom can be of another element from one member to the next, as the one that binds comes first. Outside metals each face has its own zero, its vacuum level, so a change of binding energy between faces includes that of their potentials, and spectra wouldn't show it as it stands. Members can differ in their site and coverage, and their own records have the known errors."], "members": [{"member": "Hf", "note": "2p3/2 of Cl in Cl2H2HfN, bonded to Hf; its sort is unchecked against measurements", "r²SCAN": 204.77, "HSE06": 204.79, "PBEsol": 204.81}, {"member": "Si", "note": "2p3/2 of Cl in Cl2H2NSi, bonded to Si; its sort is unchecked against measurements", "r²SCAN": 205.85, "HSE06": 205.86, "PBEsol": 205.8}, {"member": "V", "note": "2p3/2 of Cl in Cl2H2NV, bonded to V; its sort is unchecked against measurements", "r²SCAN": 204.89, "HSE06": 204.95, "PBEsol": 204.89}, {"member": "Zr", "note": "2p3/2 of Cl in Cl2H2NZr, bonded to Zr; its sort is unchecked against measurements", "r²SCAN": 204.68, "HSE06": 204.71, "PBEsol": 204.72}], "agreement": {"margin": 0.1, "all methods": {"on_each_member's_sign": {"agree": 4, "disagree": 0}, "on_each_pair's_order": {"agree": 4, "disagree": 0, "too_close_to_tell": 2}}, "HSE06 against r²SCAN": {"on_each_member's_sign": {"agree": 4, "disagree": 0}, "on_each_pair's_order": {"agree": 5, "disagree": 0, "too_close_to_tell": 1}, "mean_difference": 0.03, "mean_absolute_difference_as_percent_of_the_mean_size": 0.0, "mean_absolute_difference_in_changes_between_members_as_percent_of_their_mean_size": 4.4}, "PBEsol against r²SCAN": {"on_each_member's_sign": {"agree": 4, "disagree": 0}, "on_each_pair's_order": {"agree": 4, "disagree": 0, "too_close_to_tell": 2}, "mean_difference": 0.0075, "mean_absolute_difference_as_percent_of_the_mean_size": 0.0, "mean_absolute_difference_in_changes_between_members_as_percent_of_their_mean_size": 8.5}}}, {"quantity": "N 1s binding energy from the clean face's vacuum level, in eV", "methods_and_checks": ["Plane-wave PAW DFT in VASP 6.6.1, as the difference of total energies with and without a core hole, corrected on a surface for the hole's periodic images. Each functional takes the same structure, which r²SCAN+rVV10 in our DFT code relaxed, mostly from a learned potential's proposal. Each element's binding energies are tied to one measured line, so the functionals' agreement on their size shows little, and it's their changes between members that test them. The runs have a frozen core, and on our test molecules r²SCAN's 2p shifts of Al, Si, P and S were on average 6 to 7% larger than all-electron PySCF's, by up to 0.6 eV, and some metals' were off by as large a share or more. A small shift whose initial- and final-state parts nearly cancel can be off by a larger one. A member with unlike atoms of an element gives the sort that its note names. Unless the quantity names an element, that atom can be of another element from one member to the next, as the one that binds comes first. Outside metals each face has its own zero, its vacuum level, so a change of binding energy between faces includes that of their potentials, and spectra wouldn't show it as it stands. Members can differ in their site and coverage, and their own records have the known errors."], "members": [{"member": "Hf", "note": "1s of N in Cl2H2HfN, bonded to 2 H and Hf; its sort is unchecked against measurements", "r²SCAN": 403.9, "HSE06": 403.94, "PBEsol": 403.94}, {"member": "Si", "note": "1s of N in Cl2H2NSi, bonded to 2 H and Si; its sort is unchecked against measurements", "r²SCAN": 405.02, "HSE06": 405.07, "PBEsol": 405.03}, {"member": "V", "note": "1s of N in Cl2H2NV, bonded to 2 H and V; its sort is unchecked against measurements", "r²SCAN": 404.07, "HSE06": 404.16, "PBEsol": 404.08}, {"member": "Zr", "note": "1s of N in Cl2H2NZr, bonded to 2 H and Zr; its sort is unchecked against measurements", "r²SCAN": 403.85, "HSE06": 403.88, "PBEsol": 403.89}], "agreement": {"margin": 0.1, "all methods": {"on_each_member's_sign": {"agree": 4, "disagree": 0}, "on_each_pair's_order": {"agree": 5, "disagree": 0, "too_close_to_tell": 1}}, "HSE06 against r²SCAN": {"on_each_member's_sign": {"agree": 4, "disagree": 0}, "on_each_pair's_order": {"agree": 5, "disagree": 0, "too_close_to_tell": 1}, "mean_difference": 0.0525, "mean_absolute_difference_as_percent_of_the_mean_size": 0.0, "mean_absolute_difference_in_changes_between_members_as_percent_of_their_mean_size": 5.2}, "PBEsol against r²SCAN": {"on_each_member's_sign": {"agree": 4, "disagree": 0}, "on_each_pair's_order": {"agree": 5, "disagree": 0, "too_close_to_tell": 1}, "mean_difference": 0.025, "mean_absolute_difference_as_percent_of_the_mean_size": 0.0, "mean_absolute_difference_in_changes_between_members_as_percent_of_their_mean_size": 3.3}}}, {"quantity": "shift from the substrate's own line, of a surface atom that the species has changed, in eV", "methods_and_checks": ["Plane-wave PAW DFT in VASP 6.6.1, as the difference of total energies with and without a core hole, corrected on a surface for the hole's periodic images. Each functional takes the same structure, which r²SCAN+rVV10 in our DFT code relaxed, mostly from a learned potential's proposal. Each element's binding energies are tied to one measured line, so the functionals' agreement on their size shows little, and it's their changes between members that test them. The runs have a frozen core, and on our test molecules r²SCAN's 2p shifts of Al, Si, P and S were on average 6 to 7% larger than all-electron PySCF's, by up to 0.6 eV, and some metals' were off by as large a share or more. A small shift whose initial- and final-state parts nearly cancel can be off by a larger one. A member with unlike atoms of an element gives the sort that its note names. Unless the quantity names an element, that atom can be of another element from one member to the next, as the one that binds comes first. Outside metals each face has its own zero, its vacuum level, so a change of binding energy between faces includes that of their potentials, and spectra wouldn't show it as it stands. Members can differ in their site and coverage, and their own records have the known errors."], "members": [{"member": "Hf", "note": "1s of surface O bonded to Si, and to Hf of the species; its sort is unchecked against measurements", "r²SCAN": -0.8, "HSE06": -0.8, "PBEsol": -0.75}, {"member": "Si", "note": "1s of surface O bonded to Si, and to Si of the species; its sort is unchecked against measurements", "r²SCAN": 0.28, "HSE06": 0.25, "PBEsol": 0.27}, {"member": "V", "note": "1s of surface O bonded to Si, and to V of the species; its sort is unchecked against measurements", "r²SCAN": -0.63, "HSE06": -0.62, "PBEsol": -0.56}, {"member": "Zr", "note": "1s of surface O bonded to Si, and to Zr of the species; its sort is unchecked against measurements", "r²SCAN": -0.86, "HSE06": -0.85, "PBEsol": -0.8}], "agreement": {"margin": 0.1, "all methods": {"on_each_member's_sign": {"agree": 4, "disagree": 0}, "on_each_pair's_order": {"agree": 5, "disagree": 0, "too_close_to_tell": 1}}, "HSE06 against r²SCAN": {"on_each_member's_sign": {"agree": 4, "disagree": 0}, "on_each_pair's_order": {"agree": 5, "disagree": 0, "too_close_to_tell": 1}, "mean_difference": -0.0025, "mean_absolute_difference_as_percent_of_the_mean_size": 1.9, "mean_absolute_difference_in_changes_between_members_as_percent_of_their_mean_size": 3.6}, "PBEsol against r²SCAN": {"on_each_member's_sign": {"agree": 4, "disagree": 0}, "on_each_pair's_order": {"agree": 5, "disagree": 0, "too_close_to_tell": 1}, "mean_difference": 0.0425, "mean_absolute_difference_as_percent_of_the_mean_size": 7.4, "mean_absolute_difference_in_changes_between_members_as_percent_of_their_mean_size": 7.0}}}]}